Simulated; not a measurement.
{"formula": "K3CuZn2F9", "space_group": "C2/m", "property": "magnetic ground state among collinear orders", "method": {"name": "r²SCAN", "program": "dft", "known_error": "On insulators without a U in our tests, it told rightly whether a magnet has a net moment or is an antiferromagnet in 124 of 135, missed measured ordered moments by 0.4 μB on average, and gave an order to 9 of 22 that really have none. Its competing phases and elements may have used any of our builds. Put on one zero, their energies agreed within 0.13 meV per atom in nine of ten, but about one magnetic run in fifty ended in another state."}, "notes": ["The moments are spins alone, and a site's is that within a sphere whose radius is about 0.4 of its atom's shortest bond.", "A label such as F3 counts that element's sites, in the structure's order."], "caution": "Some of these results are doubtful; see the notes after them.", "values": {"magnetic_order": "antiferromagnetic", "kind_of_order_is_decided_in_this_method": true, "net_moment_μB_per_formula_unit": 0.0, "site_moments_μB": {"Cu": [0.77, -0.77], "F3": [0.05, -0.05]}, "list_of_orders_from_another_structure_or_filling": [{"order": "spins opposed in 2/3 of the Cu–Cu pairs at 5.71 Å and none at 6.99 Å", "energy_meV_per_magnetic_atom": -39}, {"order": "the ground state's order (spins opposed in 2/3 of the Cu–Cu pairs at 5.71 Å and all at 6.99 Å)", "energy_meV_per_magnetic_atom": -39}, {"order": "parallel spins", "energy_meV_per_magnetic_atom": 0}, {"order": "spins opposed in none of the Cu–Cu pairs at 5.71 Å and all at 6.99 Å", "energy_meV_per_magnetic_atom": 2.0}]}, "structure": {"cell": {"a": 9.834, "b": 5.756, "c": 7.003, "beta": 91.35}, "sites": [["K", "2a", 0, 0, 0], ["K", "4i", 0.3362, 0, 0.334], ["Cu", "2c", 0, 0, 0.5], ["Zn", "4i", 0.3311, 0, 0.8332], ["F", "2b", 0, 0.5, 0], ["F", "4e", 0.25, 0.25, 0], ["F", "4i", 0.1534, 0, 0.6688], ["F", "8j", 0.0918, 0.2542, 0.3345]], "relaxed_in": "r²SCAN", "starting_structure": "a calculated one from the Alexandria database"}, "ground_state": {"method": "r²SCAN", "program": "dft", "energy_above_hull_meV_per_atom": 13}, "notes_on_the_results": {"notes": ["By their coarse meshes of k-points, the list's energies can be several meV off.", "The crystal's relaxation began in space group P-3m1 with 15 atoms in the primitive cell, and didn't keep that symmetry.", "Spins are opposed in all of the Cu–Cu pairs at 5.70 Å and in none at 5.76 Å.", "This is the lowest state found from seven collinear starts. The list's distances and energies, per Cu, are from rougher runs with fewer k-points, on the structure to which parallel spins first relaxed. With the two compared states relaxed and with the full k-points, this state lies 2.5 meV per Cu below parallel spins. The order that is lowest in the list has no final run to set against this one, so the pattern of the opposed spins is in doubt. The list leaves out the state without moments, which lies at +371. In the list, the states at 0 and +2.0 are metals.", "The starting structure's symmetry leaves electrons in a partly filled degenerate level, which this order's lower symmetry splits. Parallel spins weren't found with the same distortion, so the small difference between the two may hold more than a coupling of the spins.", "The list is from before parallel spins gained 185 meV per Cu, so its differences hold much of that gain, and aren't couplings of the spins.", "Without a U, the gap in r²SCAN of a compound with moments on an open d shell can be several times too narrow."]}}